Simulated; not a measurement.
{"formula": "ZnCN2", "space_group": "I-42d", "property": "shifts of the vibrations at Γ with pressure", "method": {"name": "harmonic modes at Γ, from force constants by perturbation theory in r²SCAN, in cells with 2% less and more volume, with the shape and atoms relaxed", "program": "The DFT code, with our own scripts for the modes and their slopes", "known_error": "In our tests on 14 insulators without moments, half of 62 measured slopes, all under 10 cm⁻¹ per GPa, were met within 0.4, and nine in ten within 1.1."}, "notes": ["A Grüneisen parameter is −d ln ν/d ln V, and a slope is that times the frequency over the bulk modulus, both at zero pressure and 0 K.", "In our tests, two codes' Grüneisen parameters differed by up to 0.15 for lines above 170 cm⁻¹, and mostly by up to 0.4 for those from 90 to 150, and none under 90 was compared. For a line near 90 cm⁻¹ that pressure softens fast, they were −5.9 and −4.4.", "Polar modes are taken at their transverse frequencies.", "The remaining notes are on the crystal's structure and ground state.", "The gap in r²SCAN is typically 20 to 30% too narrow, by our tests."], "caution": "The crystal's structure or ground state is in some doubt; see the notes after the results.", "values": {"highest_mode_slope_cm-1_per_GPa": 8.9, "highest_mode_gruneisen_parameter": 0.24, "least_gruneisen_parameter_of_modes_from_50_cm-1": -2.0, "modes": [{"frequency_cm-1": 57, "symmetry": "B2", "allowed_in": "Raman and infrared", "gruneisen_parameter": -1.8, "slope_cm-1_per_GPa": -1.7, "kinetic_energy_and_motion": "Zn 76%, N 17%"}, {"frequency_cm-1": 84, "symmetry": "E", "allowed_in": "Raman and infrared", "gruneisen_parameter": -0.1, "slope_cm-1_per_GPa": -0.1, "kinetic_energy_and_motion": "Zn 59%, N 29%"}, {"frequency_cm-1": 86, "symmetry": "A1", "allowed_in": "Raman", "gruneisen_parameter": -2.0, "slope_cm-1_per_GPa": -2.9, "kinetic_energy_and_motion": "Zn 83%"}, {"frequency_cm-1": 107, "symmetry": "A2", "allowed_in": "neither Raman nor infrared", "gruneisen_parameter": 0.3, "slope_cm-1_per_GPa": 0.6, "kinetic_energy_and_motion": "N 49%, Zn 40%"}, {"frequency_cm-1": 125, "symmetry": "B2", "allowed_in": "Raman and infrared", "gruneisen_parameter": -2.0, "slope_cm-1_per_GPa": -4.4, "kinetic_energy_and_motion": "N 75%, C 15%; shifts CN₂ groups"}, {"frequency_cm-1": 134, "symmetry": "A2", "allowed_in": "neither Raman nor infrared", "gruneisen_parameter": -0.2, "slope_cm-1_per_GPa": -0.5, "kinetic_energy_and_motion": "Zn 91%"}, {"frequency_cm-1": 173, "symmetry": "E", "allowed_in": "Raman and infrared", "gruneisen_parameter": -1.21, "slope_cm-1_per_GPa": -3.6, "kinetic_energy_and_motion": "N 54%, Zn 37%"}, {"frequency_cm-1": 190, "symmetry": "E", "allowed_in": "Raman and infrared", "gruneisen_parameter": -0.22, "slope_cm-1_per_GPa": -0.7, "kinetic_energy_and_motion": "Zn 57%, N 34%"}, {"frequency_cm-1": 207, "symmetry": "E", "allowed_in": "Raman and infrared", "gruneisen_parameter": -0.16, "slope_cm-1_per_GPa": -0.6, "kinetic_energy_and_motion": "N 55%, Zn 36%"}, {"frequency_cm-1": 216, "symmetry": "A1", "allowed_in": "Raman", "gruneisen_parameter": -1.0, "slope_cm-1_per_GPa": -3.7, "kinetic_energy_and_motion": "N 89%"}, {"frequency_cm-1": 224, "symmetry": "B1", "allowed_in": "Raman", "gruneisen_parameter": 0.42, "slope_cm-1_per_GPa": 1.6, "kinetic_energy_and_motion": "Zn 95%"}, {"frequency_cm-1": 225, "symmetry": "A2", "allowed_in": "neither Raman nor infrared", "gruneisen_parameter": 0.27, "slope_cm-1_per_GPa": 1.1, "kinetic_energy_and_motion": "N 47%, Zn 44%"}, {"frequency_cm-1": 254, "symmetry": "B1", "allowed_in": "Raman", "gruneisen_parameter": -0.26, "slope_cm-1_per_GPa": -1.1, "kinetic_energy_and_motion": "N 82%"}, {"frequency_cm-1": 307, "symmetry": "B2", "allowed_in": "Raman and infrared", "gruneisen_parameter": 1.33, "slope_cm-1_per_GPa": 7.0, "kinetic_energy_and_motion": "N 52%, Zn 34%; stretches Zn–N"}, {"frequency_cm-1": 330, "symmetry": "E", "allowed_in": "Raman and infrared", "gruneisen_parameter": 1.37, "slope_cm-1_per_GPa": 7.8, "kinetic_energy_and_motion": "N 52%, Zn 30%, C 17%; shifts CN₂ groups"}, {"frequency_cm-1": 343, "symmetry": "A2", "allowed_in": "neither Raman nor infrared", "gruneisen_parameter": 1.37, "slope_cm-1_per_GPa": 8.1, "kinetic_energy_and_motion": "N 62%, C 25%; shifts CN₂ groups"}, {"frequency_cm-1": 380, "symmetry": "A1", "allowed_in": "Raman", "gruneisen_parameter": 0.71, "slope_cm-1_per_GPa": 4.7, "kinetic_energy_and_motion": "N 51%, C 33%, Zn 16%; stretches Zn–N"}, {"frequency_cm-1": 397, "symmetry": "E", "allowed_in": "Raman and infrared", "gruneisen_parameter": 0.89, "slope_cm-1_per_GPa": 6.1, "kinetic_energy_and_motion": "N 59%, C 30%; stretches Zn–N"}, {"frequency_cm-1": 407, "symmetry": "B2", "allowed_in": "Raman and infrared", "gruneisen_parameter": 1.23, "slope_cm-1_per_GPa": 8.6, "kinetic_energy_and_motion": "N 56%, C 27%, Zn 17%; stretches Zn–N"}, {"frequency_cm-1": 432, "symmetry": "A2", "allowed_in": "neither Raman nor infrared", "gruneisen_parameter": 1.44, "slope_cm-1_per_GPa": 10.8, "kinetic_energy_and_motion": "N 57%, C 32%; stretches Zn–N"}, {"frequency_cm-1": 453, "symmetry": "B1", "allowed_in": "Raman", "gruneisen_parameter": 0.75, "slope_cm-1_per_GPa": 5.8, "kinetic_energy_and_motion": "N 59%, C 41%; stretches Zn–N"}, {"frequency_cm-1": 460, "symmetry": "E", "allowed_in": "Raman and infrared", "gruneisen_parameter": 0.89, "slope_cm-1_per_GPa": 7.1, "kinetic_energy_and_motion": "N 64%, C 31%; turns CN₂ groups"}, {"frequency_cm-1": 667, "symmetry": "B2", "allowed_in": "Raman and infrared", "gruneisen_parameter": -0.03, "slope_cm-1_per_GPa": -0.3, "kinetic_energy_and_motion": "C 54%, N 45%; bends CN₂ groups"}, {"frequency_cm-1": 674, "symmetry": "E", "allowed_in": "Raman and infrared", "gruneisen_parameter": -0.02, "slope_cm-1_per_GPa": -0.2, "kinetic_energy_and_motion": "C 53%, N 46%; bends CN₂ groups"}, {"frequency_cm-1": 685, "symmetry": "A1", "allowed_in": "Raman", "gruneisen_parameter": -0.07, "slope_cm-1_per_GPa": -0.8, "kinetic_energy_and_motion": "C 52%, N 47%; bends CN₂ groups"}, {"frequency_cm-1": 688, "symmetry": "A2", "allowed_in": "neither Raman nor infrared", "gruneisen_parameter": 0.08, "slope_cm-1_per_GPa": 1.0, "kinetic_energy_and_motion": "N 50%, C 50%; bends CN₂ groups"}, {"frequency_cm-1": 694, "symmetry": "E", "allowed_in": "Raman and infrared", "gruneisen_parameter": 0.04, "slope_cm-1_per_GPa": 0.4, "kinetic_energy_and_motion": "N 51%, C 49%; bends CN₂ groups"}, {"frequency_cm-1": 700, "symmetry": "B1", "allowed_in": "Raman", "gruneisen_parameter": 0.04, "slope_cm-1_per_GPa": 0.5, "kinetic_energy_and_motion": "N 54%, C 46%; bends CN₂ groups"}, {"frequency_cm-1": 1335, "symmetry": "B1", "allowed_in": "Raman", "gruneisen_parameter": 0.28, "slope_cm-1_per_GPa": 6.5, "kinetic_energy_and_motion": "N 100%; stretches C–N symmetrically"}, {"frequency_cm-1": 1339, "symmetry": "E", "allowed_in": "Raman and infrared", "gruneisen_parameter": 0.29, "slope_cm-1_per_GPa": 6.7, "kinetic_energy_and_motion": "N 100%; stretches C–N symmetrically"}, {"frequency_cm-1": 1345, "symmetry": "A1", "allowed_in": "Raman", "gruneisen_parameter": 0.3, "slope_cm-1_per_GPa": 7.0, "kinetic_energy_and_motion": "N 100%; stretches C–N symmetrically"}, {"frequency_cm-1": 2076, "symmetry": "A2", "allowed_in": "neither Raman nor infrared", "gruneisen_parameter": 0.24, "slope_cm-1_per_GPa": 8.6, "kinetic_energy_and_motion": "C 70%, N 30%; stretches C–N antisymmetrically"}, {"frequency_cm-1": 2088, "symmetry": "B2", "allowed_in": "Raman and infrared", "gruneisen_parameter": 0.29, "slope_cm-1_per_GPa": 10.5, "kinetic_energy_and_motion": "C 73%, N 27%; stretches C–N antisymmetrically"}, {"frequency_cm-1": 2107, "symmetry": "E", "allowed_in": "Raman and infrared", "gruneisen_parameter": 0.24, "slope_cm-1_per_GPa": 8.9, "kinetic_energy_and_motion": "C 71%, N 29%; stretches C–N antisymmetrically"}], "bulk_modulus_GPa": 58, "percent_change_of_axes_for_1_percent_of_volume": {"a": 0.63, "c": -0.26}}, "structure": {"cell": {"a": 8.785, "c": 5.412}, "sites": [["Zn", "8d", 0.0464, 0.25, 0.125], ["C", "8d", 0.5686, 0.25, 0.125], ["N", "16e", 0.0724, 0.6913, 0.4201]], "relaxed_in": "r²SCAN", "starting_structure": "a measured one from the Crystallography Open Database"}, "ground_state": {"method": "r²SCAN", "program": "dft", "energy_above_hull_meV_per_atom": 0, "magnetic_order": "none"}, "notes_on_the_results": {"notes": ["A separate calculation of its harmonic spectrum, by frozen waves, found no imaginary mode at its own wavevectors.", "The remaining notes are on the crystal's structure and ground state.", "Learned potentials relaxed some other structures of this formula and put them higher, and DFT didn't calculate them, so one may still be lower."]}, "run_times": {"this_property": ["r²SCAN relaxation in a fixed cell, 7 runs (16 atoms, 180 k-points): from 10 s (3 steps) to 38 s (6 steps) on 16 vCPUs, summing to 1.9 min.", "r²SCAN DFPT Γ-point phonons with their ground state, 3 runs (16 atoms, 45 k-points): 81 to 98 s each on 16 vCPUs (AMD EPYC), summing to 4.5 min.", "Together these used 1.7 vCPU-hours."]}}